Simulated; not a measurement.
{"formula": "RbLi2PaBr8", "space_group": "C2/m", "property": "relaxed structure and formation energy", "method": {"name": "r²SCAN+rVV10", "program": "dft", "known_error": "On compounds of Pa to Cm in our tests, with or without rVV10, it missed over 50 measured formation enthalpies by 0.07 to 0.08 eV per atom and 147 volumes by 2.2% on average. Its competing phases and elements may have used any of our builds. Put on one zero, their energies agreed within 0.13 meV per atom in nine of ten, but about one magnetic run in fifty ended in another state."}, "notes": ["The values with spin–orbit coupling rest on a further run, with no atom moved. All the others leave it out. With Pa to Cm we haven't tested the coupling's effect on the formation energy against measurement, and it can differ much between functionals and between programs.", "The hull is built from a list of measured and predicted phases of these elements, in the same method. Most of those were relaxed by a learned potential and then loosely by DFT, which in a few left the potential's cell as it was.", "In our tests the cohesive energies of Th to Cm missed by up to 1 eV per atom.", "A label such as Br1 counts that element's sites, in the structure's order.", "Our list of phases has no other structure of this formula, so none was compared.", "Few compounds of Pa have been made, so a missing competing phase is likelier than usual.", "Protactinium has no stable isotope, so this crystal is radioactive.", "Where empty 5f levels set the gap, that in r²SCAN+rVV10 can be far narrower than a hybrid functional's, and we haven't tested it against measurement.", "With spin–orbit coupling a gap in r²SCAN+rVV10 is usually too narrow, so it needn't be nearer the real one than the gap without."], "caution": "Some of these results are doubtful; see the notes after them.", "structure": {"cell": {"a": 11.222, "b": 9.959, "c": 9.387, "beta": 122.12}, "sites": [["Rb", "2a", 0, 0, 0], ["Li", "4i", 0.4073, 0, 0.5727], ["Pa", "2c", 0, 0, 0.5], ["Br", "4i", 0.2796, 0, 0.7484], ["Br", "4i", 0.3368, 0, 0.2775], ["Br", "8j", 0.0535, 0.1917, 0.3381]], "relaxed_in": "r²SCAN+rVV10", "before_relaxation": {"source": "a calculated one from the Alexandria database", "space_group": "C2/m", "cell": {"a": 11.638, "b": 11.316, "c": 9.96, "beta": 123.78}, "sites": [["Rb", "2a", 0, 0, 0], ["Li", "4i", 0.4089, 0, 0.5614], ["Pa", "2c", 0, 0, 0.5], ["Br", "4i", 0.2845, 0, 0.7102], ["Br", "4i", 0.3387, 0, 0.2806], ["Br", "8j", 0.0171, 0.1696, 0.3197]]}}, "values": {"formation_energy_eV_per_atom": -1.632, "energy_above_hull_meV_per_atom": 97, "cohesive_energy_eV_per_atom": 3.53, "band_gap_eV": 1.39, "gap_is_direct": true, "least_direct_gap_eV": 1.39, "density_g_per_cm3": 3.62, "volume_Å3_per_atom": 37.02, "magnetic_order": "none", "formation_energy_with_spin_orbit_eV_per_atom": -1.638, "band_gap_with_spin_orbit_eV": 1.23, "least_direct_gap_with_spin_orbit_eV": 1.25, "dimensions_of_bonding": 2, "is_polar": false, "nearest_neighbours_Å": {"Li–Br": 2.43, "Pa–Br": 2.7, "Rb–Br": 3.26}, "neighbours": {"Rb": "6 Br (2 at 3.26 and 4 at 3.47 Å)", "Li": "5 Br (3 at 2.43 to 2.70 and 2 at 3.15 Å) and 1 Li at 3.04 Å", "Pa": "6 Br (4 at 2.70 and 2 at 2.74 Å) [PaBr₆ octahedron]", "Br1": "1 Li at 2.70 Å and 1 Pa at 2.74 Å", "Br2": "2 Li at 2.43 and 2.44 Å (77° apart) and 1 Rb at 3.26 Å", "Br3": "1 Pa at 2.70 Å, 1 Li at 3.15 Å and 1 Rb at 3.47 Å"}, "lowest_mixture_of_other_formulas": [{"formula": "RbPaBr6", "space_group": "C2/m", "share_of_atoms": 0.667, "formation_energy_eV_per_atom": -1.726, "structure_is_from": "Alexandria"}, {"formula": "LiBr", "space_group": "Fm-3m", "share_of_atoms": 0.333, "formation_energy_eV_per_atom": -1.736, "structure_is_from": "the Materials Project"}], "energy_above_that_mixture_meV_per_atom": 97}, "notes_on_the_results": {"notes": ["DFT reaches this structure both by itself and after a learned potential has taken the relaxation's first steps. No distortion of lower symmetry was looked for, except any that an order of spins or orbitals brings, so the crystal may be unstable against one.", "The crystal's relaxation moved far from the starting structure.", "Through its 5 Br, Li shares an edge with 1 Li, and corners with 3 Pa. Through its 6 Br, Pa shares corners with 6 Li. That count leaves out Rb.", "The strongest bonds, judged by their lengths, form layers, and the shortest contact between those is Li–Br at 3.15 Å.", "The formation energy is relative to bcc Rb, bcc Li, tetragonal Pa and solid Br₂.", "No moments survive from a start with parallel spins.", "The band gap is direct, at the zone-boundary point k = (0, 0, 0.5). Here k is in the reciprocal axes of the conventional cell."]}, "run_times": {"relaxation_and_ground_state": ["The learned potential PET-MAD, first guess at the structure, which DFT may not use (12 atoms): 13 s on 4 vCPUs (AMD EPYC).", "r²SCAN+rVV10 single point, 3 runs (12 atoms): from 13 s (18 k-points) to 31 s (24 k-points, spin-polarised) on 4 vCPUs (Intel Xeon), summing to 64 s.", "r²SCAN+rVV10 relaxation, 4 runs (12 atoms): from 9 s (12 k-points, 6 steps) to 12 s (24 k-points, 8 steps) on 16 vCPUs (Intel Xeon), summing to 41 s.", "r²SCAN+rVV10 single point with band energies, 2 runs (12 atoms, 24 k-points): 7 s (bands at 23 k-points) and 9 s (bands at 80 k-points) on 16 vCPUs (Intel Xeon).", "r²SCAN+rVV10+SOC single point with band energies, 2 runs (12 atoms, 18 k-points): 11 s (with a search for the band edges over many further k-points) and 12 s (bands at 8 k-points) on 16 vCPUs (Intel Xeon).", "Together these used 26 vCPU-minutes."]}}